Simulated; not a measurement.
{"formula": "Ni(H2PO4)2·2H2O", "space_group": "P2_1/c", "property": "dielectric response", "method": {"name": "r²SCAN+U+rVV10 (U = 2.4 eV on Ni) finite displacements for the vibrations and the Born charges, by forces and Berry phases, and HSE06 perturbation theory for the electronic permittivity, at 0 K, in its magnetic order", "program": "dft", "known_error": "In our tests of this method on magnetic insulators in which HSE06 gave a value, most of them with a U, the electronic permittivity was typically 5% from the measured one (12 crystals, whose mean errors reached 10%), and the static one typically 7% (15, many measured at room temperature, whose mean errors reached 21%), but no tested crystal was molecular or hydrogen-bonded or was made of layers or chains."}, "notes": ["Perturbation theory here doesn't take r²SCAN with spin, so the electronic permittivity is HSE06's, on the same structure.", "Any group that turns in the real crystal, and would add to the static permittivity, is held here in one orientation.", "The indices and the reflectance, at normal incidence, hold well below the gap and above the vibrations, and the polarisability is by Clausius and Mossotti's relation. A single permittivity is a mean over directions, and the single index and the reflectance follow from the mean electronic permittivity. The principal indices are listed lowest first, and the birefringence is their spread.", "Tensors have x along a and y in the plane of a and b, and a Born tensor is that of the atom at its site's listed position, with a row for each direction of the field. An element's sites are numbered in the structure's order.", "The listed frequencies are harmonic, at Γ and transverse, with each degenerate set given once. Stability away from Γ wasn't calculated.", "The remaining notes are on the crystal's structure and ground state.", "In our tests on oxides of divalent Mn or Ni, the gap in r²SCAN with a U was mostly too narrow, by up to 1.8 eV.", "r²SCAN+U+rVV10 can choose the wrong magnetic order, or give one to a crystal that really has none."], "caution": "Some of these results are doubtful; see the notes after them.", "structure": {"cell": {"a": 5.211, "b": 9.792, "c": 8.569, "beta": 124.29}, "sites": [["Ni", "2a", 0, 0, 0], ["H", "4e", 0.1199, 0.2209, 0.5095], ["H", "4e", 0.4126, 0.5755, 0.3393], ["H", "4e", 0.4244, 0.0487, 0.7323], ["H", "4e", 0.4641, 0.611, 0.1017], ["P", "4e", 0.0986, 0.7156, 0.8387], ["O", "4e", 0.0127, 0.1678, 0.8578], ["O", "4e", 0.1325, 0.6306, 0.3631], ["O", "4e", 0.1393, 0.1651, 0.6154], ["O", "4e", 0.4167, 0.6431, 0.9777], ["O", "4e", 0.462, 0.0363, 0.2047]], "relaxed_in": "r²SCAN+U+rVV10 (U = 2.4 eV on Ni)", "starting_structure": "a calculated one from the Materials Project"}, "values": {"static_permittivity": 5.04, "electronic_permittivity": 2.5, "ionic_permittivity": 2.55, "refractive_index": 1.58, "principal_refractive_indices": [1.547, 1.583, 1.61], "birefringence": 0.063, "reflectance_below_the_gap": 0.051, "electronic_polarisability_Å3_per_formula_unit": 14.4, "static_permittivity_tensor": [[4.71, 0, -0.19], [0, 5.01, 0], [-0.19, 0, 5.41]], "electronic_permittivity_tensor": [[2.45, 0, -0.09], [0, 2.51, 0], [-0.09, 0, 2.54]], "born_charges_e": [{"site": "Ni", "mean": 2.18, "tensor": [[2.08, -0.06, 0], [-0.12, 2.38, 0.04], [-0.07, -0.12, 2.1]]}, {"site": "H1", "mean": 0.83, "tensor": [[0.56, 0.33, -0.42], [0.2, 0.72, -0.46], [-0.33, -0.7, 1.2]]}, {"site": "H2", "mean": 0.7, "tensor": [[1.19, -0.42, -0.21], [-0.5, 0.54, 0.11], [-0.15, 0.1, 0.35]]}, {"site": "H3", "mean": 0.67, "tensor": [[0.57, -0.36, 0.21], [-0.27, 0.9, -0.34], [0.15, -0.32, 0.56]]}, {"site": "H4", "mean": 0.77, "tensor": [[0.42, 0.11, -0.14], [0.19, 0.6, -0.49], [-0.33, -0.44, 1.29]]}, {"site": "P", "mean": 3.42, "tensor": [[3.18, -0.17, -0.29], [-0.17, 3.42, 0.15], [-0.07, 0.11, 3.66]]}, {"site": "O1", "mean": -1.66, "tensor": [[-1.07, -0.13, 0.58], [-0.19, -1.53, 0.34], [0.44, 0.21, -2.38]]}, {"site": "O2", "mean": -1.62, "tensor": [[-1.5, -0.01, 0.19], [0.03, -2.26, 0.29], [0.23, 0.31, -1.11]]}, {"site": "O3", "mean": -1.53, "tensor": [[-1.91, 0.23, 0.38], [0.23, -1.25, 0.35], [0.39, 0.4, -1.44]]}, {"site": "O4", "mean": -1.4, "tensor": [[-1.16, 0.22, -0.23], [0.19, -1.17, 0.54], [-0.26, 0.52, -1.86]]}, {"site": "O5", "mean": -1.27, "tensor": [[-1.33, -0.04, -0.07], [-0.14, -1.15, -0.01], [-0.02, -0.02, -1.32]]}], "infrared_active_frequencies_cm-1": [87, 92, 102, 107, 123, 153, 156, 172, 184, 196, 209, 213, 266, 270, 273, 280, 295, 316, 321, 372, 378, 388, 411, 429, 464, 489, 497, 505, 522, 560, 574, 601, 621, 729, 742, 890, 891, 911, 923, 942, 957, 961, 970, 977, 996, 1036, 1067, 1103, 1126, 1202, 1206, 1234, 1292, 1675, 1677, 2768, 2830, 3036, 3078, 3166, 3206, 3361, 3378], "permittivity_that_each_adds": [0.0, 0.14, 0.01, 0.01, 0.0, 0.04, 0.12, 0.1, 0.08, 0.03, 0.07, 0.16, 0.13, 0.05, 0.01, 0.12, 0.08, 0.05, 0.0, 0.07, 0.01, 0.03, 0.01, 0.04, 0.0, 0.17, 0.01, 0.07, 0.1, 0.02, 0.02, 0.0, 0.01, 0.02, 0.0, 0.0, 0.03, 0.02, 0.04, 0.03, 0.0, 0.07, 0.0, 0.02, 0.0, 0.13, 0.08, 0.01, 0.06, 0.0, 0.02, 0.01, 0.04, 0.02, 0.0, 0.06, 0.02, 0.05, 0.0, 0.02, 0.02, 0.01, 0.01], "other_optical_frequencies_cm-1": [77, 89, 91, 103, 114, 137, 147, 168, 175, 209, 227, 251, 262, 266, 308, 317, 347, 362, 376, 413, 413, 442, 488, 500, 519, 521, 560, 577, 621, 629, 711, 719, 888, 891, 933, 937, 965, 982, 984, 989, 997, 1003, 1053, 1108, 1110, 1122, 1205, 1211, 1240, 1339, 1670, 1674, 2772, 2848, 3035, 3064, 3154, 3159, 3367, 3384], "highest_polar_longitudinal_frequency_cm-1": 3410}, "ground_state": {"method": "r²SCAN+U+rVV10", "program": "dft", "energy_above_hull_meV_per_atom": 0, "magnetic_order": "antiferromagnetic"}, "notes_on_the_results": {"notes": ["Light that passes straight through the layers has indices of 1.583 and 1.610, which differ by 0.026.", "For a field straight across the layers the static permittivity is 4.76. Of the 2.55 that the ions add to the mean permittivity, 0.17 comes from the vibration at 489 cm⁻¹ (kinetic energy 62% O, 21% P and 16% H). The lowest vibration that adds 0.1 or more is at 92 cm⁻¹ (89% O), and adds 0.14. The polar vibrations' mean frequency, weighted by what each adds and taken over inverse squares, is 237 cm⁻¹.", "The lowest optical vibration's kinetic energy is 77% O and 21% P, and the highest one's 95% H.", "A proton lies in a short hydrogen bond, which harmonic vibrations describe poorly.", "The structure's symmetry forbids piezoelectricity.", "For comparison, the crystal was relaxed again and calculated wholly in PBEsol, with a U of 6.2 eV on Ni, without dispersion forces. Its volume there is 0.1% smaller. Its gap on the k-mesh is then 4.35 eV. That gives a mean electronic permittivity of 2.72 and a static one of 5.91, with the lowest vibration at 81 cm⁻¹. That relaxation, and any run in PBEsol with phonons or Berry phases, count in this record's times, but not in its values."]}, "run_times": {"this_property": ["r²SCAN+U+rVV10 finite-difference Γ-point phonons with their ground state (42 atoms, 36 k-points, spin-polarised): 29 min on 16 vCPUs (AMD EPYC).", "r²SCAN+U+rVV10 single point with Berry-phase polarisation, 64 runs (42 atoms, 60 k-points, spin-polarised): 20 to 41 s each on 16 vCPUs (AMD EPYC), summing to 34 min.", "HSE06 single point (42 atoms, 8 k-points, spin-polarised): 34 s on 16 vCPUs (AMD EPYC).", "HSE06 DFPT permittivity and Born charges with their ground state (42 atoms, 8 k-points, further k-points of its own for the field's response, spin-polarised): 4.8 min on 32 vCPUs (AMD EPYC).", "PBEsol+U single point (42 atoms, 36 k-points, spin-polarised): 12 s on 16 vCPUs (AMD EPYC).", "PBEsol+U relaxation, 2 runs (42 atoms, spin-polarised): 28 s (108 k-points, 2 steps) and 34 s (36 k-points, 12 steps) on 16 vCPUs (AMD EPYC).", "PBEsol+U single point with band energies, 2 runs (42 atoms, 108 k-points, spin-polarised): 32 s (bands at 36 k-points) and 41 s (bands at 108 k-points) on 16 vCPUs (AMD EPYC).", "PBEsol+U DFPT Γ-point phonons, permittivity and Born charges with their ground state (42 atoms, 36 k-points, further k-points of its own for the field's response, spin-polarised): 4.0 min on 16 vCPUs (AMD EPYC).", "Together these used 21 vCPU-hours."]}}